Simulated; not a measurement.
{"formula": "GdMg2", "space_group": "Fd-3m", "property": "orbital make-up of the electronic states", "method": {"name": "r²SCAN, with Löwdin's projections of the states", "program": "our DFT code", "known_error": "In our tests on 61 crystals, our DFT code and VASP agreed within 0.05 eV on a centre and 1 point on a share nine times in ten, but another choice of orbitals often changes a share by 10 to 60% of itself, and typically moves a centre by 0.1 eV, or by 0.3 for an early metal's d and 0.7 for a metal's p."}, "notes": ["Our DFT code projects the states on free atoms' orbitals, made orthogonal by Löwdin's method, and our own script averages over energy, so counts and shares are approximate.", "A shell's centre is the mean energy of the middle 80% of its filled states, over all its element's atoms, and its marks are the means around their 10% and 90% points. Its count includes its share of the bonds, so a formally empty shell has one too.", "r²SCAN puts Gd's filled 4f states about 3 eV too high, and its empty ones too low.", "Energies are from the Fermi level, and states are counted down to −12 eV, or −17 for Gd 5d. A shell may have gaps between its marks, so its centre is a mean and needn't be a level. Weight in a distant band can pull a mark far out, and the centre too.", "Densities of states are of both spins, and are converged to about 5%, except beside narrow peaks and in dips. Those at the Fermi level are averaged over about 0.1 eV, so beside a steep edge they take in its tail.", "The rest of the states lies in shells that aren't named, such as most elements' outer s, or in no orbital, as between the atoms. Most metals' empty p shells aren't projected on, so their neighbours' counts and shares take in part of that weight.", "The d shell of Gd is wide enough to take in part of the neighbours' states, so its weight in the filled states and at the Fermi level can be too high.", "These states are calculated without spin–orbit coupling, which would split Gd 4f.", "The remaining notes are on the crystal's structure and ground state.", "r²SCAN can choose the wrong magnetic order in a metal."], "caution": "The crystal's structure or ground state is in some doubt; see the notes after the results.", "structure": {"origin_choice": 2, "cell": {"a": 8.599}, "sites": [["Gd", "8a", 0.125, 0.125, 0.125], ["Mg", "16d", 0.5, 0.5, 0.5]], "relaxed_in": "r²SCAN", "starting_structure": "a measured one from the Crystallography Open Database"}, "values": {"filled_shells": {"Gd 5d": {"electrons_per_atom": 2.6, "centre_eV": -0.98, "lower_mark_eV": -3.0, "upper_mark_eV": -0.1}, "Gd 4f": {"electrons_per_atom": 7.0, "centre_eV": -5.64, "lower_mark_eV": -5.7, "upper_mark_eV": -5.6}}, "states_at_the_fermi_level_per_eV_per_atom": 0.74, "mean_states_per_eV_per_atom_in_ranges_from_the_fermi_level": {"−1.5 to 0 eV": 0.71, "−0.3 to 0 eV": 1.16, "0 to 0.3 eV": 0.5, "0 to 1.5 eV": 0.78}, "shares_at_the_fermi_level_percent": {"Gd 5d": 63, "Gd 4f": 1, "the rest": 36}, "states_at_the_fermi_level_per_eV_per_atom_of_its_element": {"Gd 5d": 1.39, "Gd 4f": 0.031}}, "ground_state": {"method": "r²SCAN", "program": "our DFT code", "energy_above_hull_meV_per_atom": 0, "magnetic_order": "antiferromagnetic"}, "notes_on_the_results": {"notes": ["Within 1.5 eV of the Fermi level the density of states, per eV and atom and averaged over about 0.1 eV, is highest (5.76) at the upper end of that range. Within 1.5 eV of the Fermi level it is lowest (0.39) at −1.20 eV.", "The remaining notes are on the crystal's structure and ground state.", "In its magnetic order, a distortion shifts atoms by up to 0.01 Å, which is averaged out in the structure that is given."]}, "run_times": {"this_property": ["Our DFT code, r²SCAN single point with density of states (12 atoms, 7×7×7 k-mesh, 13×13×13 k-mesh for the density of states, spin-polarised): 1.7 min on 16 vCPUs (AMD EPYC)."]}}